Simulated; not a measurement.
{"material": "amorphous Ga₆₆In₁₇W₁₇ oxide", "family": "amorphous oxide semiconductors", "design": {"base": "Ga", "second": "W", "second_percent": 17, "third": "In", "third_percent": 17, "fourth": null, "fourth_percent": 0}, "nominal_atomic_percent": {"Ga": 23.96, "In": 6.17, "O": 63.7, "W": 6.17}, "method": "The learned potential PET-MAD-S 1.6 cooled 6 melts of about 100 atoms (starting temperature 2900 to 3200 K) at 63 to 71 K/ps, with its pressure corrected to DFT's, to 45% of their starting temperature, and then to 300 K in a few ps. r²SCAN+rVV10 then relaxed each glass's atoms and volume at 0 K. Springs kept the hot anions from pairing. So fast a quench leaves more disorder than a real glass has, and the composition may really crystallise or unmix. VASP then calculated the cells in r²SCAN+rVV10 at one k-point, without spin. A cell counts as relaxed if no force is over 0.15 eV/Å. A learned potential proposes how the ions follow a strain or a field, and directions in which it slides are pinned. That can leave one cell's modulus a fifth too high. The moduli are Voigt's averages, an upper bound. Neighbours are counted within 1.32 times the cation's usual distance to its three nearest anions, and their means are over the cations. The mean bond length averages each kind of bond's median. The formation energy is from the elements' crystals and molecules, whose runs had their own cutoff and k-meshes, with no correction. The electrons' responses are plain r²SCAN's. The spectrum is of independent electrons on a finer mesh, with the empty bands raised by HSE06's shift. Tauc's line is fitted where α is 30,000 to 200,000 per cm, and no gap is given where it ends well below the cells' lowest transitions. The index is at 633 nm, from ε∞ in a finite field, with that spectrum's dispersion.", "check_against_measurements": {"summary": "Against measurements on dense films and bulk glasses of oxides and oxynitrides, this method's mean error, and its root-mean-square error in a change, were: density 1% low and 5% (45 cases); Young's modulus 18% low and 21% (29 cases); index 1% high and 3% (34 cases); dielectric constant κ 3% low and 37% (76 cases); Tauc gap 13% low and 23% (31 cases, and 1 with no value). Over amorphous materials of all sorts, they were 1% high and 2% for 50 bond lengths, and 1% high and 13% for 53 coordination numbers. No formation energy or thermal conductivity was compared.", "properties": {"density": {"bar": "met", "least_change_taken_as_resolved": "12%"}, "Young's modulus": {"bar": "missed, with an error in a change of 21% (23% among films), against a bar of 11% and 64% for predicting no change", "least_change_taken_as_resolved": "26%"}, "refractive index": {"bar": "missed, with an error in a change of 4.1% among films, against a bar of 3.5% and 19% for predicting no change", "least_change_taken_as_resolved": "7%"}, "dielectric constant κ": {"bar": "missed, with an error in a change of 37% (45% among films), against a bar of 15% and 90% for predicting no change", "least_change_taken_as_resolved": "57%"}, "mean bond length": {"bar": "missed, with an error in a change of 2.7% among films, against a bar of 2% and 22% for predicting no change", "least_change_taken_as_resolved": "4%"}, "mean coordination number": {"bar": "missed, with an error in a change of 13% (15% among films), against a bar of 10% and 69% for predicting no change", "least_change_taken_as_resolved": "17%"}}}, "density_g_per_cm3": {"mean": 5.753, "standard_error": 0.063, "cells": 6}, "youngs_modulus_gpa": {"mean": 88.466, "standard_error": 2.797, "cells": 6}, "refractive_index": {"mean": 1.921, "standard_error": 0.018, "cells": 4}, "static_dielectric_constant": {"mean": 10.93, "standard_error": 0.649, "cells": 4}, "tauc_gap_ev": {"mean": 3.921, "standard_error": 0.036, "cells": 4}, "mean_coordination": {"mean": 4.76, "standard_error": 0.033, "cells": 6}, "mean_bond_length_angstrom": {"mean": 1.92, "standard_error": 0.003, "cells": 6}, "formation_energy_ev_per_atom": {"mean": -2.015, "standard_error": 0.005, "cells": 6}, "reuss_lower_bound_on_youngs_modulus_gpa": 80.811, "neighbours": {"Ga": {"O": {"number": 4.49, "median_distance_angstrom": 1.88}}, "In": {"O": {"number": 5.486, "median_distance_angstrom": 2.139}}, "O": {"Ga": {"number": 1.685, "median_distance_angstrom": 1.88}, "In": {"number": 0.533, "median_distance_angstrom": 2.139}, "W": {"number": 0.493, "median_distance_angstrom": 1.823}}, "W": {"O": {"number": 5.081, "median_distance_angstrom": 1.823}}}, "spectrum": {"note": "Near and below the gap it includes the defect states that so fast a quench leaves.", "photon_energy_ev": [2.9, 3.4, 3.9, 4.4, 4.9, 5.4, 5.9, 6.4, 6.9], "epsilon_2": [0.0, 0.0, 0.034, 0.254, 0.865, 1.646, 2.524, 2.857, 2.969]}, "notes_on_the_results": {"remarks": ["HSE06's highest filled and lowest empty levels at Γ, which may be a defect's, lie 3.75, 3.66, 3.58, 3.84 eV apart in the cells. It puts the six levels on each side of the gap 1.15 eV further apart, on average, than r²SCAN does.", "Tauc's line is fitted to the cells' mean r²SCAN spectrum of independent electrons, raised by that much, where α is 30,000 to 200,000 cm⁻¹. α first reaches 10,000 cm⁻¹ at 4.15 eV and 100,000 cm⁻¹ at 4.95 eV.", "The cells' own indices are 1.932, 1.966, 1.886, 1.897, and those cells' mean density is 5.706 g/cm³."]}, "run_times": ["melt and quench on the learned potential PET-MAD-S 1.6 (with VASP's single points, to correct its pressure), 6 runs (99 to 103 atoms): 1,889 to 3,429 s each on 16 vCPUs (AMD EPYC, Intel Xeon).", "r²SCAN+rVV10 relaxation in VASP, 6 runs (99 to 103 atoms): 1,332 to 7,175 s each on 16 vCPUs (AMD EPYC, Intel Xeon).", "r²SCAN response to a field in VASP, 4 runs (99 atoms): 2,455 to 3,723 s each on 16 vCPUs (AMD EPYC, Intel Xeon).", "r²SCAN+rVV10 force constants in VASP, 4 runs (99 atoms): 1,333 to 1,779 s each on 16 vCPUs (AMD EPYC, Intel Xeon).", "r²SCAN+rVV10 elastic constants in VASP, 6 runs (99 to 103 atoms): 2,274 to 4,944 s each on 16 vCPUs (AMD EPYC, Intel Xeon).", "HSE06 levels in VASP, 4 runs (99 atoms): 285 to 385 s each on 16 vCPUs (AMD EPYC, Intel Xeon).", "r²SCAN optical spectrum in VASP, 4 runs (99 atoms): 1,607 to 3,071 s each on 16 vCPUs (AMD EPYC, Intel Xeon)."]}